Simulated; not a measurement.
{"formula": "CuInGaO4", "space_group": "R3m", "property": "magnetic ground state among collinear orders", "method": {"name": "r²SCAN+U (U = 3 eV on Cu)", "program": "dft", "known_error": "It can choose the wrong order, or give one to a crystal that really has none, and on three antiferromagnets of divalent Cu in our tests, r²SCAN with a U made the strongest coupling 1.3 to 1.9 times the measured one. Its competing phases and elements may have used any of our builds. Put on one zero, their energies agreed within 0.13 meV per atom in nine of ten, but about one magnetic run in fifty ended in another state."}, "notes": ["The moments are spins alone, and a site's is that within a sphere whose radius is about 0.4 of its atom's shortest bond.", "A label such as O1 counts that element's sites, in the structure's order.", "In our tests on ten oxides and oxychlorides of divalent Cu, the gap in r²SCAN with a U missed measured ones by 0.4 eV on average, and was from 1.0 too narrow to 0.4 too wide."], "caution": "Some of these results are doubtful; see the notes after them.", "values": {"magnetic_order": "ferromagnetic", "kind_of_order_is_decided_in_this_method": false, "net_moment_μB_per_formula_unit": 1.0, "magnetisation_T": 0.14, "site_moments_μB": {"Cu": 0.73, "O1": 0.07, "O2": 0.1, "O4": 0.07}, "list_of_orders": [{"order": "spins opposed in none of the Cu–Cu pairs at 3.40 Å, none at 5.89 Å and all at 8.31 Å", "energy_meV_per_magnetic_atom": -0.1}, {"order": "spins opposed in none of the Cu–Cu pairs at 3.40 Å, none at 5.89 Å and half at 8.31 Å", "energy_meV_per_magnetic_atom": -0.1}, {"order": "parallel spins", "energy_meV_per_magnetic_atom": 0}, {"order": "spins opposed in 1/3 of the Cu–Cu pairs at 3.40 Å, 2/3 at 5.89 Å and 1/6 at 8.31 Å", "energy_meV_per_magnetic_atom": 1.7}]}, "structure": {"cell": {"a": 3.4, "c": 24.232}, "sites": [["Cu", "3a", 0, 0, 0], ["In", "3a", 0, 0, 0.2147], ["Ga", "3a", 0, 0, 0.425], ["O", "3a", 0, 0, 0.0874], ["O", "3a", 0, 0, 0.3466], ["O", "3a", 0, 0, 0.5033], ["O", "3a", 0, 0, 0.9204]], "relaxed_in": "r²SCAN+U (U = 3 eV on Cu)", "starting_structure": "a calculated one from the Alexandria database"}, "ground_state": {"method": "r²SCAN+U", "program": "dft", "energy_above_hull_meV_per_atom": 68}, "notes_on_the_results": {"notes": ["By their coarse meshes of k-points, the list's energies can be several meV off.", "The magnetic order is undecided, since the lowest states are too close to rank with confidence. One of them has opposed spins and no net moment, and the values are for another.", "No state is clearly lower than this one, of those found from eight collinear starts. The list's distances and energies, per Cu, are from rougher runs with fewer k-points, on the structure relaxed from parallel spins. With the full k-points, and relaxed only where that promised a gain, the best other state lies 0.1 meV per Cu lower. That is so slight that parallel spins are shown by convention. In the rougher runs, an opposed order at +2.9 meV per Cu has a gap in r²SCAN+U that is 0.27 eV wider than parallel spins'. The list leaves out further states, from +2.9 up.", "The electrons with a U may settle in several states, and this is the lowest that a search found in this cell."]}}